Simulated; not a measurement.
{"formula": "CaBi2FeO6", "space_group": "R3", "property": "a calculation that gave no result", "of": {"calculation": "the phonons' Boltzmann equation", "settings": {"functional": "r2SCAN+U", "temperature": 300, "grain": 100}}, "method": {"name": "the phonons' Boltzmann equation, for the crystal as relaxed in r²SCAN+U (U = 2.5 eV on Fe)", "program": "dft"}, "notes": ["The remaining notes are on the crystal's structure and ground state.", "In our tests on oxides, the gap in r²SCAN with a U missed measured ones by 0.5 eV on average, and was about as often too wide as too narrow.", "r²SCAN+U can choose the wrong magnetic order, or give one to a crystal that really has none."], "caution": "Some of these results are doubtful; see the notes after them.", "structure": {"cell": {"a": 5.705, "c": 14.841}, "sites": [["Ca", "3a", 0, 0, 0], ["Bi", "3a", 0, 0, 0.2153], ["Bi", "3a", 0, 0, 0.7224], ["Fe", "3a", 0, 0, 0.5083], ["O", "9b", 0.0001, 0.7266, 0.6071], ["O", "9b", 0.0075, 0.4047, 0.7811]], "relaxed_in": "r²SCAN+U (U = 2.5 eV on Fe)", "starting_structure": "a calculated one from the Alexandria database"}, "ground_state": {"method": "r²SCAN+U", "program": "dft", "energy_above_hull_meV_per_atom": 86, "magnetic_order": "antiferromagnetic", "kind_of_order_is_decided_in_this_method": false}, "notes_on_the_results": {"notes": ["The conductivity isn't settled, since the fitted force constants miss the cubic forces by 35.5%, where the limit is 25%. That is a failure of the fit, which in a magnet or a metal can come of the electrons changing their state as the atoms move.", "The remaining notes are on the crystal's structure and ground state.", "The magnetic order is undecided, since the states that were compared may fill their orbitals differently.", "In its magnetic order, a distortion strains the crystal by up to 0.4% and shifts atoms by up to 0.03 Å, which is averaged out in the structure that is given."]}, "run_times": {"this_calculation": ["Drawing of randomly displaced supercells: 2 s on 4 vCPUs (AMD EPYC).", "r²SCAN+U single point, 74 runs (spin-polarised): from 79 s (60 atoms, 30 k-points) to 13 min (80 atoms, 30 k-points) on 16 vCPUs, summing to 3.9 h.", "PBEsol+U single point, 4 runs (20 atoms, spin-polarised): from 16 s (24 k-points, light settings) to 22 s (32 k-points) on 4 vCPUs (AMD EPYC), summing to 77 s.", "PBEsol+U single point, 2 runs (20 atoms, spin-polarised): 29 s (192 k-points) and 36 s (168 k-points) on 16 vCPUs (AMD EPYC).", "PBEsol+U search for the lowest filling of the orbitals, 2 runs (20 atoms, 12 k-points, spin-polarised, light settings): 18 to 29 s each on 4 vCPUs (AMD EPYC).", "PBEsol+U relaxation (20 atoms, 75 k-points, spin-polarised, 6 steps): 26 s on 16 vCPUs (AMD EPYC).", "PBEsol+U single point with band energies, 3 runs (20 atoms, 168 k-points, spin-polarised): from 36 s (bands at 15 k-points) to 91 s (bands at 276 k-points) on 16 vCPUs (AMD EPYC), summing to 2.9 min.", "phono3py, harmonic phonons, after a fit of force constants to given forces (10 atoms, 1,089 q-points): 62 s on 16 vCPUs (AMD EPYC).", "Together these used 64 vCPU-hours."]}}